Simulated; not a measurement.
{"formula": "CaMn6P4", "space_group": "P-6m2", "property": "band gap", "method": {"name": "HSE06, without phonons or spin–orbit coupling", "program": "dft", "known_error": "In our tests HSE06 closed several narrow gaps, of up to 0.3 eV, and an optical one of 0.75 eV. A zero can also be false where the real crystal has a lower symmetry."}, "notes": ["The run keeps the crystal's symmetry, so it could miss a gap that needs orbitals or charges to order.", "The remaining notes are on the crystal's structure and ground state.", "r²SCAN can give a metal moments that are too large, or that the real one lacks, and can choose the wrong order.", "r²SCAN's large moments on Mn made several metals' volumes over 5% too large in our tests."], "caution": "The crystal's structure or ground state is in some doubt; see the notes after the results.", "values": {"band_gap_eV": 0.0}, "structure": {"cell": {"a": 7.164, "c": 3.622}, "sites": [["Ca", "1a", 0, 0, 0], ["Mn", "3j", 0.5377, 0.4623, 0], ["Mn", "3k", 0.2039, 0.7961, 0.5], ["P", "1c", "1/3", "2/3", 0], ["P", "3k", 0.8208, 0.1792, 0.5]], "relaxed_in": "r²SCAN", "starting_structure": "a guess, made by putting other elements into a known structure and scaling its cell"}, "ground_state": {"method": "r²SCAN", "program": "dft", "energy_above_hull_meV_per_atom": 84, "band_gap_eV": 0.0, "magnetic_order": "ferrimagnetic"}, "notes_on_the_results": {"notes": ["Neither spin has a gap at the Fermi level in HSE06.", "The remaining notes are on the crystal's structure and ground state.", "A non-collinear magnetic order, of which none was calculated, is likely to be lower.", "In its magnetic order, a distortion strains the crystal by up to 0.6% and shifts atoms by up to 0.03 Å, which is averaged out in the structure that is given."]}, "run_times": {"this_property": ["HSE06 single point with band energies (11 atoms, 96 k-points, bands at 6 k-points, spin-polarised): 73 s on 16 vCPUs (AMD EPYC).", "HSE06 single point (11 atoms, 96 k-points, spin-polarised): 59 s on 16 vCPUs (AMD EPYC).", "Together these used 35 vCPU-minutes."]}}